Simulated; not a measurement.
{"formula": "C14H16N2O", "space_group": "P-1", "property": "electric field gradients and quadrupole couplings", "method": {"name": "r²SCAN+rVV10", "program": "dft", "known_error": "In our tests on 74 crystals, 83 quadrupole couplings of various elements lay typically 10% from the measured ones, and within 25% four times in five, though small ones can be far off."}, "notes": ["The gradients are for atoms at rest. Vzz is the tensor's principal value of largest size. A coupling is the size of eQVzz/h, for the isotope's tabulated quadrupole moment Q (Stone, IAEA, INDC(NDS)-0833, 2021). A site's number counts its element's sites in the structure's order.", "Our tests had no ²H, and no ¹⁴N in a molecule. Where water or a CH₃, NH₃ or NH₄ group turns, a measured coupling is an average, and can be far smaller.", "The remaining notes are on the crystal's structure and ground state.", "In a crystal of molecules, the gap in r²SCAN+rVV10 was typically 35 to 45% narrower than by G₀W₀ in our tests."], "caution": "Some of these results are doubtful; see the notes after them.", "values": {"sites": {"C1": {"Vzz_1e21_V_per_m2": 2.72, "asymmetry": 0.59}, "C2": {"Vzz_1e21_V_per_m2": 2.01, "asymmetry": 0.33}, "C3": {"Vzz_1e21_V_per_m2": -0.74, "asymmetry": 0.79}, "C4": {"Vzz_1e21_V_per_m2": -2.46, "asymmetry": 0.04}, "C5": {"Vzz_1e21_V_per_m2": 1.98, "asymmetry": 0.63}, "C6": {"Vzz_1e21_V_per_m2": 2.58, "asymmetry": 0.5}, "C7": {"Vzz_1e21_V_per_m2": 0.85, "asymmetry": 0.9}, "C8": {"Vzz_1e21_V_per_m2": 3.2, "asymmetry": 0.58}, "C9": {"Vzz_1e21_V_per_m2": 0.88, "asymmetry": 0.33}, "C10": {"Vzz_1e21_V_per_m2": 0.79, "asymmetry": 0.05}, "C11": {"Vzz_1e21_V_per_m2": 3.14, "asymmetry": 0.69}, "C12": {"Vzz_1e21_V_per_m2": 2.89, "asymmetry": 0.11}, "C13": {"Vzz_1e21_V_per_m2": 3.0, "asymmetry": 0.16}, "C14": {"Vzz_1e21_V_per_m2": 3.71, "asymmetry": 0.1}, "H1": {"Vzz_1e21_V_per_m2": 2.78, "asymmetry": 0.03, "isotope": "2H", "quadrupole_coupling_size_MHz": 0.192, "highest_NQR_line_MHz": 0.145}, "H2": {"Vzz_1e21_V_per_m2": 2.77, "asymmetry": 0.04, "isotope": "2H", "quadrupole_coupling_size_MHz": 0.191, "highest_NQR_line_MHz": 0.145}, "H3": {"Vzz_1e21_V_per_m2": 2.76, "asymmetry": 0.03, "isotope": "2H", "quadrupole_coupling_size_MHz": 0.191, "highest_NQR_line_MHz": 0.144}, "H4": {"Vzz_1e21_V_per_m2": 2.73, "asymmetry": 0.07, "isotope": "2H", "quadrupole_coupling_size_MHz": 0.188, "highest_NQR_line_MHz": 0.145}, "H5": {"Vzz_1e21_V_per_m2": 2.8, "asymmetry": 0.03, "isotope": "2H", "quadrupole_coupling_size_MHz": 0.193, "highest_NQR_line_MHz": 0.147}, "H6": {"Vzz_1e21_V_per_m2": 2.82, "asymmetry": 0.02, "isotope": "2H", "quadrupole_coupling_size_MHz": 0.195, "highest_NQR_line_MHz": 0.147}, "H7": {"Vzz_1e21_V_per_m2": 2.8, "asymmetry": 0.02, "isotope": "2H", "quadrupole_coupling_size_MHz": 0.193, "highest_NQR_line_MHz": 0.146}, "H8": {"Vzz_1e21_V_per_m2": 2.75, "asymmetry": 0.03, "isotope": "2H", "quadrupole_coupling_size_MHz": 0.19, "highest_NQR_line_MHz": 0.144}, "H9": {"Vzz_1e21_V_per_m2": 2.75, "asymmetry": 0.05, "isotope": "2H", "quadrupole_coupling_size_MHz": 0.19, "highest_NQR_line_MHz": 0.145}, "H10": {"Vzz_1e21_V_per_m2": 2.86, "asymmetry": 0.04, "isotope": "2H", "quadrupole_coupling_size_MHz": 0.197, "highest_NQR_line_MHz": 0.15}, "H11": {"Vzz_1e21_V_per_m2": 2.78, "asymmetry": 0.03, "isotope": "2H", "quadrupole_coupling_size_MHz": 0.192, "highest_NQR_line_MHz": 0.145}, "H12": {"Vzz_1e21_V_per_m2": 2.81, "asymmetry": 0.07, "isotope": "2H", "quadrupole_coupling_size_MHz": 0.194, "highest_NQR_line_MHz": 0.149}, "H13": {"Vzz_1e21_V_per_m2": 2.77, "asymmetry": 0.21, "isotope": "2H", "quadrupole_coupling_size_MHz": 0.191, "highest_NQR_line_MHz": 0.154}, "H14": {"Vzz_1e21_V_per_m2": 2.84, "asymmetry": 0.01, "isotope": "2H", "quadrupole_coupling_size_MHz": 0.196, "highest_NQR_line_MHz": 0.148}, "H15": {"Vzz_1e21_V_per_m2": 2.9, "asymmetry": 0.05, "isotope": "2H", "quadrupole_coupling_size_MHz": 0.201, "highest_NQR_line_MHz": 0.153}, "H16": {"Vzz_1e21_V_per_m2": 2.93, "asymmetry": 0.06, "isotope": "2H", "quadrupole_coupling_size_MHz": 0.202, "highest_NQR_line_MHz": 0.155}, "O": {"Vzz_1e21_V_per_m2": -13.2, "asymmetry": 0.48, "isotope": "17O", "quadrupole_coupling_size_MHz": 8.16, "highest_NQR_line_MHz": 2.35}, "N1": {"Vzz_1e21_V_per_m2": -9.77, "asymmetry": 0.26, "Vzz_axis": "at 57° to its shortest bond (to C)", "isotope": "14N", "quadrupole_coupling_size_MHz": 4.83, "highest_NQR_line_MHz": 3.94}, "N2": {"Vzz_1e21_V_per_m2": -6.73, "asymmetry": 0.32, "Vzz_axis": "at 88° to the line to its nearest atom, an H", "isotope": "14N", "quadrupole_coupling_size_MHz": 3.33, "highest_NQR_line_MHz": 2.76}}}, "structure": {"cell": {"a": 5.822, "b": 9.097, "c": 11.57, "alpha": 110.54, "beta": 87.64, "gamma": 98.66}, "sites": [["C", "2i", 0.0164, 0.1313, 0.2401], ["C", "2i", 0.0362, 0.1713, 0.8587], ["C", "2i", 0.054, 0.5821, 0.7187], ["C", "2i", 0.0914, 0.0254, 0.8416], ["C", "2i", 0.096, 0.7577, 0.778], ["C", "2i", 0.1197, 0.806, 0.2292], ["C", "2i", 0.1292, 0.3159, 0.9646], ["C", "2i", 0.2083, 0.849, 0.4313], ["C", "2i", 0.2276, 0.1659, 0.3186], ["C", "2i", 0.2165, 0.5201, 0.6106], ["C", "2i", 0.2764, 0.8399, 0.8729], ["C", "2i", 0.3142, 0.7289, 0.188], ["C", "2i", 0.4074, 0.7777, 0.3987], ["C", "2i", 0.46, 0.7155, 0.2744], ["H", "2i", -0.016, 0.371, 0.0158], ["H", "2i", 0.0789, 0.5282, 0.7874], ["H", "2i", 0.1265, 0.4573, 0.3131], ["H", "2i", 0.1627, 0.9012, 0.5277], ["H", "2i", 0.186, 0.1494, 0.4064], ["H", "2i", 0.1717, 0.3919, 0.5663], ["H", "2i", 0.2042, 0.5756, 0.5418], ["H", "2i", 0.2312, 0.4056, 0.9327], ["H", "2i", 0.2358, 0.2916, 0.029], ["H", "2i", 0.3087, 0.2879, 0.3372], ["H", "2i", 0.3547, 0.0875, 0.2738], ["H", "2i", 0.3535, 0.6869, 0.0904], ["H", "2i", 0.3768, 0.0837, 0.9719], ["H", "2i", 0.3966, 0.5451, 0.6428], ["H", "2i", 0.3858, 0.3408, 0.7537], ["H", "2i", 0.5182, 0.7714, 0.4692], ["O", "2i", 0.4149, 0.7793, 0.9148], ["N", "2i", 0.0649, 0.862, 0.3494], ["N", "2i", 0.2623, 0.9982, 0.9097]], "relaxed_in": "r²SCAN+rVV10", "starting_structure": "a measured one from the Crystallography Open Database"}, "ground_state": {"method": "r²SCAN+rVV10", "program": "dft", "energy_above_hull_meV_per_atom": 152, "magnetic_order": "none"}, "notes_on_the_results": {"notes": ["By Löwdin's projections, N1's p orbital along the axis of Vzz holds 1.62 electrons, and the two across it 1.14 each on average; N2's p orbital along the axis of Vzz holds 1.59 electrons, and the two across it 1.24 each on average. These counts move charge from anions to cations, so they compare only between sites with like neighbours, and to about 0.03 electron. In our tests such counts followed large changes of a gradient, but not always those of about 10%.", "Where the asymmetry is near 1, Vzz's sign and axis say little.", "The remaining notes are on the crystal's structure and ground state.", "Its volume ends 8% smaller than in the measured structure from which it began. The calculation leaves out thermal and zero-point expansion."]}, "run_times": {"this_property": ["r²SCAN+rVV10 single point with electric field gradients (66 atoms, 72 k-points): 21 s on 16 vCPUs (AMD EPYC).", "r²SCAN+rVV10 single point (66 atoms, 72 k-points): 34 s on 16 vCPUs (AMD EPYC).", "Together these used 15 vCPU-minutes."]}}